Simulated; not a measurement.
{"formula": "V2PtSi2", "space_group": "P4/mbm", "property": "relaxed structure and formation energy", "method": {"name": "r²SCAN", "program": "dft", "known_error": "On magnetic metals in our tests, it missed measured formation enthalpies by 0.08 eV per atom and volumes by 2% on average. Its competing phases and elements may have used any of our builds. Put on one zero, their energies agreed within 0.13 meV per atom in nine of ten, but about one magnetic run in fifty ended in another state."}, "notes": ["A learned potential took the relaxation's first steps, and DFT finished it. No distortion of lower symmetry was looked for, except any that an order of spins or orbitals brings, so the crystal may be unstable against one.", "The values with spin–orbit coupling rest on a further run, with no atom moved and the spins started along c. All the others leave it out.", "The hull is built from a list of measured and predicted phases of these elements, in the same method. Most of those were relaxed by a learned potential and then loosely by DFT, which in a few left the potential's cell as it was.", "In our tests the cohesive energies of 22 transition metals missed by 0.4 eV per atom on average, and a compound carries its elements' errors in proportion.", "The formation energy is relative to bcc V, fcc Pt and diamond Si.", "Our list of phases has no other structure of this formula, so none was compared.", "r²SCAN can give a metal moments that are too large, or that the real one lacks, and can choose the wrong order.", "r²SCAN's large moments on V made several metals' volumes over 5% too large in our tests."], "caution": "Some of these results are doubtful; see the notes after them.", "values": {"formation_energy_eV_per_atom": -0.636, "energy_above_hull_meV_per_atom": 58, "cohesive_energy_eV_per_atom": 5.51, "band_gap_eV": 0.0, "states_at_fermi_level_per_eV_per_atom": 0.15, "unenhanced_sommerfeld_coefficient_mJ_per_K2_per_mol_of_atoms": 0.35, "density_g_per_cm3": 8.32, "volume_Å3_per_atom": 14.09, "magnetic_order": "antiferromagnetic", "kind_of_order_is_decided_in_this_method": true, "net_moment_μB_per_formula_unit": 0.0, "formation_energy_with_spin_orbit_eV_per_atom": -0.63, "band_gap_with_spin_orbit_eV": 0.0, "states_at_fermi_level_with_spin_orbit_per_eV_per_atom": 0.15, "dimensions_of_bonding": 3, "is_polar": false, "nearest_neighbours_Å": {"Si–Si": 2.3, "Pt–Si": 2.38, "V–Si": 2.57}, "neighbours": {"V": "6 Si (2 at 2.57 and 4 at 2.63 Å), 5 V (1 at 2.84 and 4 at 3.23 Å) and 4 Pt at 2.96 Å", "Pt": "4 Si at 2.38 Å and 8 V at 2.96 Å [cuboctahedron]", "Si": "1 Si at 2.30 Å, 2 Pt at 2.38 Å and 6 V (2 at 2.57 and 4 at 2.63 Å)"}, "shortest_distances_of_other_pairs_Å": {"Pt–Pt": 3.78}, "lowest_mixture_of_other_formulas": [{"formula": "VPtSi", "space_group": "Pnma", "share_of_atoms": 0.6, "formation_energy_eV_per_atom": -0.787, "structure_is_by_analogy": true}, {"formula": "V5Si3", "space_group": "I4/mcm", "share_of_atoms": 0.229, "formation_energy_eV_per_atom": -0.622, "structure_is_from": "the Materials Project"}, {"formula": "VSi2", "space_group": "P6_222", "share_of_atoms": 0.171, "formation_energy_eV_per_atom": -0.464, "structure_is_from": "the Materials Project"}], "energy_above_that_mixture_meV_per_atom": 58}, "structure": {"cell": {"a": 6.109, "c": 3.777}, "sites": [["V", "4g", 0.1646, 0.6646, 0], ["Pt", "2b", 0, 0, 0.5], ["Si", "4h", 0.367, 0.867, 0.5]], "relaxed_in": "r²SCAN", "before_relaxation": {"source": "a calculated one from the Alexandria database", "space_group": "P4/mbm", "cell": {"a": 6.236, "c": 3.511}, "sites": [["V", "4g", 0.1672, 0.6672, 0], ["Pt", "2b", 0, 0, 0.5], ["Si", "4h", 0.369, 0.869, 0.5]]}}, "notes_on_the_results": {"notes": ["The states at the Fermi level are averaged over about 0.1 eV. Its bands overlap so little that this average may be what gives it most of them, so they and the Sommerfeld coefficient are only rough.", "It has no gap, as the valence and conduction bands overlap, by at least 0.06 eV.", "With spin–orbit coupling it has no gap, as the valence and conduction bands overlap by at least 0.07 eV. Without it there is none, as they overlap by at least 0.06 eV. The two overlaps come from different k-points, so a change in them needn't all be the coupling's."]}, "run_times": {"relaxation_and_ground_state": ["The learned potential PET-OMat, first guess at the structure, which DFT may not use (10 atoms): 13 s on 4 vCPUs (AMD EPYC).", "r²SCAN single point, 25 runs: from 9 s (10 atoms, 224 k-points, light settings) to 52 s (10 atoms, 224 k-points, spin-polarised, light settings) on 4 vCPUs (Intel Xeon), summing to 12 min.", "r²SCAN single point, 8 runs (spin-polarised): from 7 s (20 atoms, 112 k-points, light settings) to 24 s (20 atoms, 128 k-points, light settings) on 16 vCPUs, summing to 1.8 min.", "r²SCAN relaxation, 8 runs (spin-polarised): from 8 s (10 atoms, 252 k-points, 6 steps) to 35 s (20 atoms, 150 k-points, 2 steps) on 16 vCPUs, summing to 2.4 min.", "r²SCAN single point with band energies, 3 runs (20 atoms, 320 k-points, spin-polarised): from 21 s (bands at 25 k-points) to 69 s (bands at 271 k-points) on 16 vCPUs, summing to 1.9 min.", "r²SCAN single point with density of states (20 atoms, 64 k-points, 512-point k-mesh for the density of states, spin-polarised): 11 s on 16 vCPUs (AMD EPYC).", "r²SCAN+SOC single point with density of states (20 atoms, 64 k-points, 512-point k-mesh for the density of states): 68 s on 16 vCPUs (Intel Xeon).", "r²SCAN+SOC single point with band energies (20 atoms, 64 k-points, bands at 13 k-points): 21 s on 16 vCPUs (AMD EPYC).", "Together these used 2.9 vCPU-hours."]}}